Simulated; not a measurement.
{"step": "SiH2SiH2* → 2 SiH2*", "face": "NiSi(111)", "about": "Part of a network of reactions for the thermal atomic layer deposition of NiSi on itself. The slab was cut from the crystal at rev-vdW-DF2's lattice (a = 5.156, b = 3.364, c = 5.600 Å), and is 8.2 Å thick, with its lowest 57% of atoms held and Ni and Si outermost. In rev-vdW-DF2 it had the lowest surface energy, by only 1 to 3%, of 39 endings of 9 low-index faces that aren't polar, each in its smallest cell, at chemical potentials midway between those of the film's equilibria with its two neighbouring solids. In rev-vdW-DF2's tests of this slab with Cl, CO and an adatom, a finer k-mesh than the energies' moved an energy of adsorption by up to 0.01 eV (0.8%), a wider cell (where the site was the same) by 0.009 eV (0.7%), and more held layers by 0.03 eV (2.3%), where the percentages are of those energies' mean size.", "method": "Plane-wave PAW DFT in our DFT code. rev-vdW-DF2 made the structures and vibrations, from starts that learned potentials proposed, and r²SCAN+rVV10, optB88-vdW and RPBE are single points on those structures. optB88-vdW is close kin to rev-vdW-DF2, so their agreement shows little, and RPBE has no dispersion, so it binds large fragments too weakly. A star marks what is adsorbed. Each fragment is alone in its cell on a clean face, where a film that grows is crowded and rough. Energies are electronic, with no zero-point energy unless they say so. The slab is Ni42Si48, with its lowest 51 atoms held, in a cell of 1.16 nm² by 25 Å, with a dipole correction. Its k-mesh is 2×2 shifted for structures and 3×3 shifted for energies, which are extrapolated from a Gaussian smearing of 0.2 eV. Each energy had a search for lower electronic states. rev-vdW-DF2's also tested for a magnet, and the other methods have spin only where it found one. Wavenumbers are with the slab held still, so by the reduced mass the stretch of a bond to one of its atoms is too low, by up to about half where that atom is much the lighter. Reactants and products are each at their lowest found, and apart, from runs that aren't among those timed here. Atoms count as bonded within 1.22 times the sum of their covalent radii plus 0.1 Å, and hollows of different stacking aren't told apart.", "search": "The learned potential PET-MAD began 18 scans and 40 guesses with the bonds half made, and refined the lowest, which it also tried at 24 other places. Another learned potential climbed from 32 copies of the lowest tops. DFT tried 4 of the lowest paths, and a lower one may exist. Moves between sites and conformers are taken to be faster than the step. One calculator jumped between all these structures, which is the likely cause of any warning on its trajectory's energy.", "known_errors": ["Against 15 barriers of small molecules on Ru, Rh, Ir and NiAl, derived from measurements (three are those of functionals that match molecular beams, one of them RPBE), the mean absolute error was 0.41 eV (46% of the mean size) in rev-vdW-DF2, 0.50 (55%) in r²SCAN+rVV10, 0.35 (39%) in optB88-vdW and 0.16 (18%) in RPBE. On average rev-vdW-DF2 put the 7 from the gas 0.56 eV (77%) too low, the 5 splittings on the surface 0.29 eV (31%) too low and the 3 recombinations 0.28 eV (22%) too high. In rev-vdW-DF2, 29 differences between them of over 0.2 eV (0.87 on average) were 58% off, and 86% had the right sign. So rev-vdW-DF2 missed our pass mark (0.2 eV and 25%, with differences under 50% off and 85% right in sign). RPBE met it. Trends between faces are barely tested. No measured case had a halogen, a precursor or a large ligand, or was on Mo or a silicide.", "A random 162 steps were searched again on PET-MAD alone, about three times as hard and from another seed. In rev-vdW-DF2 its top was over 0.1 eV lower (about 14% of a typical barrier) in 24, and that much higher in 11. Only 10 of the lower ones were converged saddles that lead to the products, and those were at most 0.5 eV lower.", "As a test of the program alone, VASP made r²SCAN+rVV10 single points on the same structures for 1099 steps of smaller fragments without spin. Its barriers differed from our DFT code's by a mean 0.004 eV (0.6% of their mean size), and by at most 0.03."], "outcome": "The top is a saddle that was converged on DFT's forces, with a negative curvature along its mode. DFT relaxations from its two sides gave the structures before and after it. Those could stop at 0.05 eV/Å, so either may be a shelf and no true minimum.", "top_above_the_reactants_eV": {"rev-vdW-DF2": 0.21, "r²SCAN+rVV10": 0.29, "optB88-vdW": 0.23, "RPBE": 0.2, "range": "0.09 eV, 39% of their mean size (0.08 eV without RPBE)"}, "reaction_energy_eV": {"rev-vdW-DF2": -0.08, "r²SCAN+rVV10": -0.03, "optB88-vdW": -0.15, "RPBE": -0.18, "range": "0.15 eV, 136% of their mean size (0.12 eV without RPBE)", "signs": "too near zero to tell"}, "rates": {"about": "By transition-state theory, at kT/h over the highest in free energy of the top and the two sides, with no tunnelling, diffusion or count of equivalent paths. Where two fragments meet, a constant is per site, and is to be multiplied by both coverages. The adsorbate's atoms vibrate harmonically on a rigid slab, with imaginary modes and those under 50 cm⁻¹ raised to that, which understates the entropy of what is loosely bound.", "°C": [200, 300, 400], "forward": {"rev-vdW-DF2_zero_point_change_to_the_top_eV": -0.02, "rev-vdW-DF2_prefactor_over_the_top_at_300_°C_per_s": "3.1e+12", "log10_rate_constant_per_s": {"rev-vdW-DF2": [10.4, 10.8, 11.1], "r²SCAN+rVV10": [9.5, 10.1, 10.4], "optB88-vdW": [10.2, 10.6, 10.9], "RPBE": [10.5, 10.8, 11.1], "range": [1.0, 0.7, 0.7], "range_without_RPBE": [0.9, 0.7, 0.7]}}, "backward": {"rev-vdW-DF2_zero_point_change_to_the_top_eV": -0.01, "rev-vdW-DF2_prefactor_over_the_top_at_300_°C_per_s": "3.3e+12", "log10_rate_constant_per_s": {"rev-vdW-DF2": [9.5, 10.1, 10.4], "r²SCAN+rVV10": [9.2, 9.8, 10.2], "optB88-vdW": [8.6, 9.3, 9.8], "RPBE": [8.5, 9.2, 9.7], "range": [1.0, 0.9, 0.7], "range_without_RPBE": [0.9, 0.8, 0.6]}}}, "in_rev-vdW-DF2": {"apart": {"SiH2SiH2*": "Si to 1 Ni and 1 Si (×2)", "SiH2*": "Si to 2 Si"}, "along_the_path": {"before": {"eV_against_the_top_on_the_structures_mesh": -0.21, "parting_Si1–Si4_Å": 2.54, "bonded": "Si to 1 Ni and 1 Si (×2)"}, "top": {"eV_against_the_top_on_the_structures_mesh": 0.0, "parting_Si1–Si4_Å": 2.97, "bonded": "Si to 1 Ni and 2 Si; Si to 1 Ni and 1 Si"}, "after": {"eV_against_the_top_on_the_structures_mesh": -0.2, "parting_Si1–Si4_Å": 4.21, "bonded": "Si to 2 Si; Si to 1 Ni and 2 Si"}}, "at_the_top": {"bonds_to_the_slab_Å": {"Si1–Si(s)": [2.4, 2.83], "Si1–Ni(s)": [2.42], "Si4–Si(s)": [2.3], "Si4–Ni(s)": [2.34]}, "own_bonds_Å": {"Si1–H2": 1.5, "Si1–H3": 1.5, "Si4–H5": 1.5, "Si4–H6": 1.5}, "bader_charge_e": 0.23, "bader_charges_e": {"Si1": 1.31, "H2": -0.63, "H3": -0.62, "Si4": 1.45, "H5": -0.63, "H6": -0.64}, "work_function_eV": {"clean": 4.92, "with_it": 4.84}, "d_band_centre_of_the_bonded_atoms_when_clean_eV": -2.02, "largest_move_of_a_slab_atom_Å": 0.33, "wavenumbers_cm-1": "70i 102 163 201 281 333 429 459 497 526 538 553 886 907 2057 2076 2117 2134", "structure_Å": "Si1 0.00 0.00 1.44; H2 -0.34 -0.69 2.73; H3 0.69 1.28 1.80; Si4 -2.54 1.45 1.93; H5 -1.57 1.94 2.95; H6 -3.81 1.03 2.61; Si(s) -0.45 -1.58 -0.30; Ni(s) -1.87 0.39 -0.04; Si(s) 2.43 -0.53 0.10; Si(s) -2.66 2.77 0.05"}}, "run_times": ["a search for a fragment's poses with the learned potential PET-MAD (96 atoms): 213 s on 16 vCPUs (AMD EPYC).", "a search for a step's saddles with the learned potential PET-MAD (96 atoms): 1,624 s on 16 vCPUs (AMD EPYC).", "rev-vdW-DF2 search for a saddle and its ends in our DFT code, with the learned potential PET-MAD choosing the steps, 2 runs (96 atoms): 377 to 1,013 s each on 16 vCPUs (AMD EPYC).", "rev-vdW-DF2 relaxation of a slab in our DFT code (90 atoms): 40 s on 16 vCPUs (AMD EPYC).", "rev-vdW-DF2 single point on a slab in our DFT code, with a search for lower electronic states, 3 runs (90 to 96 atoms): 27 to 367 s each on 16 vCPUs (AMD EPYC).", "r²SCAN+rVV10 single point on a slab in our DFT code, with a search for lower electronic states, 2 runs (90 to 96 atoms): 126 to 180 s each on 16 vCPUs (AMD EPYC).", "optB88-vdW single point on a slab in our DFT code, with a search for lower electronic states, 2 runs (90 to 96 atoms): 44 to 45 s each on 16 vCPUs (AMD EPYC).", "RPBE single point on a slab in our DFT code, with a search for lower electronic states, 2 runs (90 to 96 atoms): 29 to 47 s each on 16 vCPUs (AMD EPYC).", "searches for saddles and their ends with a learned potential, and not DFT (96 atoms): 28 s on one shared H100.", "rev-vdW-DF2 force constants of an adsorbate by finite differences in our DFT code (96 atoms): 604 s on 16 vCPUs (AMD EPYC)."]}